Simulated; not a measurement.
{"formula": "Sr2Ir5Zn12", "space_group": "R-3m", "property": "Bader charges", "method": {"name": "r²SCAN, with Bader's analysis of the density", "program": "our DFT code", "known_error": "In our tests on over 100 crystals, our DFT code's and VASP's mean charges of an element differed by 0.01 e in the median, and by about 0.3 e at most, in perchlorates, where our DFT code's match a calculation with all the electrons."}, "notes": ["Sites are numbered by element in the order of the structure's list, and are given only where an element's atoms differ by 0.05 e or more.", "A Bader charge is not an oxidation state: in a salt it's usually smaller, and in an alloy it also counts how the atoms share the space.", "Our own script averages the atoms' charges, and gives any maximum of the density on a bond between two like atoms of a non-metal or metalloid to those atoms.", "Electrons between the atoms, as in an electride, count as an atom's unless the density has a maximum there.", "The values leave out spin–orbit coupling."], "caution": "The crystal's structure or ground state is in some doubt; see the notes after the results.", "values": {"mean_charges_e": {"Sr": 1.34, "Ir": -0.82, "Zn": 0.12}, "charges_of_unlike_sites_e": {"Ir1": -0.57, "Ir2": -0.99}, "mean_basin_volumes_Å3": {"Sr": 18.2, "Ir": 19.4, "Zn": 15.1}}, "structure": {"cell": {"a": 9.12, "c": 13.099}, "sites": [["Sr", "6c", 0, 0, 0.3379], ["Ir", "6c", 0, 0, 0.096], ["Ir", "9d", 0.5, 0, 0.5], ["Zn", "18f", 0.2843, 0, 0], ["Zn", "18h", 0.1587, 0.8413, 0.1819]], "relaxed_in": "r²SCAN", "starting_structure": "a calculated one from the Alexandria database"}, "ground_state": {"method": "r²SCAN", "program": "our DFT code", "energy_above_hull_meV_per_atom": 82, "magnetic_order": "ferromagnetic", "kind_of_order_is_decided_in_this_method": false}, "notes_on_the_results": {"notes": ["The remaining notes are on the crystal's structure and ground state.", "The magnetic order is undecided, since the lowest states are too close to rank with confidence. DFT often gives a metal weak moments that the real one lacks, so this one's may not be real.", "The moments vanish in a run with spin–orbit coupling, so the magnetic order that is given may exist only without it."]}, "run_times": {"this_property": ["Our DFT code, r²SCAN single point with Bader charges (19 atoms, 400 k-points, spin-polarised): 44 s on 16 vCPUs (AMD EPYC)."]}}